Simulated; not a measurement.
{"material": "amorphous SiO₂/largely crystalline HfO₂ with an oxide layer of 75% Li and 25% Sc", "family": "dipole layers between amorphous silica and largely crystalline hafnia", "design": {"dopant": "Li", "codopant": "Sc", "share": 25}, "added_cations_1e14_per_cm2": {"Li": 5.44, "Sc": 1.81}, "method": "Learned potentials made this structure. NEP89 quenched the two films, and PET-MAD relaxed them, and then, with every mass set to 25 u, melted the middle of the stack at 5000 K, held it at 3200 K for 4.5 ps, cooled it to 1400 K in 9 ps and then to 100 K, and relaxed it. r²SCAN at 500 eV (PAW, Γ point, dipole correction) then relaxed it for up to 12 steps, towards 0.12 eV/Å. Atoms tagged 0 stayed where the potentials put them, and those tagged 2 moved as one body. The undoped stacks' and crystalline oxides' values were calculated beforehand in the DFT code, with the same PAW files. A threshold shift is the vacuum step of a blank, which is the same stack with a layer of HfO₂, less this stack's.", "check_against_measurements": "This method missed its check: for six elements, differences between mean shifts were 0.32 V off, where 0.25 was allowed and predicting no change gives 0.44. That supports a large change's direction, and not its size. The other quantities are unchecked. No measured shift was compared for Li. Measured with Sc alone, in other stacks: −0.05 V for a whole film of its oxide, with fixed charge taken out (Adachi et al., ECS Transactions 11(4), 157, 2007).", "limits": "There is no silicon channel, gate metal or fixed charge, and the layer was put at the interface by hand. The potentials have no explicit long-range electrostatics. PET-MAD's energies favour large dipoles more than r²SCAN's do, so it probably exaggerates differences between layers. The slab's free faces can set its gap. The melt's height is fixed by an assumed volume for each oxide, which the added thickness mostly repeats.", "note": "This is one small glass. Its step scatters from glass to glass by 0.6 to 1.2 V, depending on the layer, so only the mean of many is a prediction. A state's shares are as the DFT code divides it among the atoms, and another division would give other shares.", "zero_of_the_shifts": "The blank only adds HfO₂ to HfO₂, which should shift nothing, yet its vacuum step lies 0.26 ± 0.05 V from that of the stack with no layer, for an unknown cause. So the zero of these shifts is unsure by about that much, and those from the blank were mostly more negative than the measured ones.", "threshold_shift_of_all_cells_V": {"mean": -0.676, "standard_error": 0.066, "cells": 127, "mean_from_the_stack_with_no_layer": -0.414}, "r2SCAN": {"vacuum_step_hafnia_less_silica_eV": 0.905, "slab_gap_eV": 3.496, "highest_filled_state_shares": {"O": 0.95, "Si": 0.0, "Hf": 0.04, "Li": 0.0, "Sc": 0.0}, "lowest_empty_state_shares": {"O": 0.7, "Si": 0.28, "Hf": 0.0, "Li": 0.02, "Sc": 0.0}, "threshold_shift_V": -2.829, "largest_force_left_eV_per_angstrom": 0.071, "dopants": {"Li": {"effective_coordination_number": 3.57, "oxygen_bond_angstrom": 1.975, "share_of_its_oxygens_on_Si": 0.65, "share_of_its_oxygens_on_Hf": 0.45}, "Sc": {"effective_coordination_number": 4.98, "oxygen_bond_angstrom": 2.06, "share_of_its_oxygens_on_Si": 0.6, "share_of_its_oxygens_on_Hf": 0.5}}, "Si_O_Si_bridges": 42, "oxygens_on_one_Si": 12, "O_O_bonds": 0}, "structure_from_the_learned_potentials": {"cell_angstrom": [10.5, 10.5, 28.0], "elements": "O O O O O Si O Si O O O O Si O Si O Si O Si O O O O Si O Si Si Si O Si O O O Si O Si Si O Si Si O O Si O O Si O Si O O O O O O O Si Si O O O O Si O O O O O O Si O O Si O O O O Hf O Hf Hf Hf Hf O O O O O O O Hf O O O O O O Hf O Hf Hf O O O O O O Hf O O O O Hf O Hf O O O Hf O Hf O O O O Hf O O O O O Hf Hf Hf O O Hf Hf O O Hf O Hf Hf Hf Li O Li O Li Li O Li O O Sc O Li Sc", "tags": "11101000101010011001111111101001000111111101001000110011101000000100001011211122222121222121112122121111212211212121222222112212221211111211211211111111111111", "positions_angstrom": [[4.773, 10.222, 10.725], [3.135, 8.087, 10.296], [5.577, 7.729, 10.982], [7.817, 4.798, 8.21], [1.564, 1.175, 11.342], [1.522, 1.25, 6.459], [5.402, 3.393, 7.953], [4.64, 0.647, 6.59], [5.144, 4.506, 12.335], [2.52, 8.545, 5.639], [4.142, 4.983, 9.943], [1.077, 5.396, 6.94], [4.118, 0.631, 9.542], [9.558, 6.74, 8.171], [8.636, 4.002, 7.054], [9.717, 1.144, 9.902], [4.327, 8.748, 11.327], [3.071, 0.876, 6.345], [10.462, 2.067, 8.812], [3.983, 8.723, 12.865], [9.877, 2.009, 12.442], [7.568, 6.983, 9.693], [0.68, 0.778, 14.286], [8.974, 5.374, 12.1], [2.552, 3.778, 11.61], [0.573, 9.803, 14.951], [5.068, 4.523, 14.008], [1.106, 8.886, 6.356], [5.076, 6.097, 14.622], [4.436, 5.568, 5.958], [0.708, 10.421, 5.896], [0.92, 3.053, 9.754], [4.964, 9.688, 5.957], [10.241, 6.297, 6.752], [1.336, 2.779, 5.854], [8.795, 9.654, 12.9], [3.766, 4.902, 11.603], [10.282, 6.148, 12.684], [10.35, 2.185, 14.04], [10.444, 0.928, 11.39], [3.127, 6.145, 12.396], [9.256, 5.136, 10.458], [2.011, 4.146, 6.486], [3.613, 2.116, 9.985], [1.316, 8.785, 7.983], [4.153, 4.334, 8.438], [8.592, 4.103, 12.971], [5.995, 3.208, 6.429], [0.04, 7.7, 5.974], [4.352, 5.691, 7.579], [0.207, 7.555, 16.776], [9.66, 9.048, 14.276], [7.597, 3.036, 6.323], [9.241, 5.176, 6.084], [2.771, 10.343, 9.184], [2.158, 2.529, 10.661], [7.176, 7.445, 11.219], [9.753, 3.099, 7.795], [7.918, 8.666, 11.94], [5.626, 4.54, 5.564], [3.855, 8.33, 7.878], [4.02, 8.399, 6.248], [4.667, 7.1, 5.512], [5.421, 1.825, 5.825], [1.115, 1.322, 8.004], [10.067, 9.961, 11.891], [2.792, 3.655, 7.839], [5.012, 0.698, 8.174], [2.661, 8.774, 8.9], [3.067, 4.83, 5.444], [9.012, 2.342, 14.944], [8.626, 5.834, 9.14], [3.374, 2.749, 16.703], [5.621, 2.828, 18.324], [2.093, 1.827, 22.555], [3.69, 5.236, 16.928], [3.857, 9.316, 18.429], [0.749, 5.001, 16.888], [7.343, 8.225, 22.128], [2.091, 5.638, 21.033], [0.342, 8.226, 22.13], [0.343, 2.974, 22.13], [7.343, 6.752, 20.74], [7.233, 7.678, 16.801], [0.342, 9.476, 20.546], [0.612, 10.177, 16.565], [0.343, 1.503, 20.74], [5.594, 7.08, 22.554], [0.343, 4.226, 20.547], [5.501, 6.53, 17.004], [9.09, 9.519, 22.501], [0.858, 3.446, 14.061], [2.122, 5.404, 18.941], [8.992, 8.113, 18.583], [9.092, 1.827, 22.554], [8.964, 2.898, 18.198], [3.843, 8.224, 22.131], [7.342, 1.502, 20.74], [3.401, 7.33, 14.235], [5.592, 5.638, 21.032], [2.107, 8.136, 18.515], [2.078, 2.755, 18.854], [5.555, 5.395, 18.813], [7.886, 0.334, 13.384], [2.092, 7.078, 22.556], [9.216, 0.067, 18.889], [5.591, 0.389, 21.029], [9.092, 7.078, 22.555], [1.631, 8.653, 14.512], [0.765, 2.554, 16.627], [3.84, 4.224, 20.549], [0.209, 9.179, 18.427], [7.342, 9.475, 20.544], [2.065, 6.597, 17.248], [3.84, 9.474, 20.547], [5.401, 8.038, 18.349], [2.09, 9.52, 22.504], [2.092, 0.389, 21.031], [0.343, 6.752, 20.741], [9.092, 0.39, 21.029], [5.592, 1.829, 22.555], [5.592, 4.27, 22.506], [3.726, 0.095, 16.955], [9.129, 5.362, 18.836], [7.342, 2.974, 22.13], [3.842, 1.502, 20.741], [9.12, 5.974, 15.248], [3.842, 6.751, 20.744], [7.34, 4.225, 20.547], [2.089, 4.269, 22.507], [7.266, 3.907, 18.502], [9.093, 5.639, 21.031], [7.252, 9.348, 18.303], [7.56, 6.214, 12.163], [7.321, 0.192, 16.911], [2.129, 1.277, 17.342], [3.853, 3.873, 18.443], [9.092, 4.268, 22.503], [1.954, 0.08, 18.945], [2.105, 3.937, 15.589], [5.593, 9.52, 22.503], [0.31, 3.782, 18.419], [8.885, 6.586, 17.207], [3.842, 2.974, 22.131], [1.378, 4.928, 12.799], [6.304, 3.679, 14.555], [5.539, 1.11, 17.411], [7.252, 5.061, 16.833], [7.658, 0.67, 15.172], [7.931, 2.21, 12.923], [5.564, 10.497, 18.973], [8.888, 1.209, 17.448], [3.757, 7.677, 16.283], [3.61, 3.918, 14.288], [0.09, 7.005, 14.491], [1.908, 6.07, 14.924], [4.878, 6.883, 9.256], [8.141, 4.203, 14.949]]}, "structure_after_r2SCAN": {"cell_angstrom": [10.5, 10.5, 28.0], "elements": "O O O O O Si O Si O O O O Si O Si O Si O Si O O O O Si O Si Si Si O Si O O O Si O Si Si O Si Si O O Si O O Si O Si O O O O O O O Si Si O O O O Si O O O O O O Si O O Si O O O O Hf O Hf Hf Hf Hf O O O O O O O Hf O O O O O O Hf O Hf Hf O O O O O O Hf O O O O Hf O Hf O O O Hf O Hf O O O O Hf O O O O O Hf Hf Hf O O Hf Hf O O Hf O Hf Hf Hf Li O Li O Li Li O Li O O Sc O Li Sc", "tags": "11101000101010011001111111101001000111111101001000110011101000000100001011211122222121222121112122121111212211212121222222112212221211111211211211111111111111", "positions_angstrom": [[4.75, 10.144, 10.723], [3.077, 8.07, 10.29], [5.486, 7.621, 10.932], [7.817, 4.798, 8.21], [1.496, 1.076, 11.279], [1.522, 1.25, 6.459], [5.402, 3.393, 7.953], [4.64, 0.647, 6.59], [5.06, 4.405, 12.263], [2.52, 8.545, 5.639], [4.087, 4.972, 9.923], [1.077, 5.396, 6.94], [4.127, 0.594, 9.554], [9.558, 6.74, 8.171], [8.636, 4.002, 7.054], [9.686, 1.082, 9.813], [4.279, 8.672, 11.341], [3.071, 0.876, 6.345], [10.462, 2.067, 8.812], [3.949, 8.617, 12.879], [9.759, 1.847, 12.343], [7.521, 6.943, 9.637], [0.554, 0.562, 14.124], [8.856, 5.214, 12.04], [2.483, 3.719, 11.573], [0.415, 9.589, 14.777], [4.915, 4.293, 13.924], [1.106, 8.886, 6.356], [4.905, 5.843, 14.582], [4.436, 5.568, 5.958], [0.708, 10.421, 5.896], [0.903, 3.026, 9.758], [4.964, 9.688, 5.957], [10.241, 6.297, 6.752], [1.336, 2.779, 5.854], [8.701, 9.522, 12.765], [3.685, 4.838, 11.566], [10.171, 5.952, 12.622], [10.223, 1.988, 13.955], [10.375, 0.8, 11.306], [3.039, 6.088, 12.322], [9.217, 5.06, 10.408], [2.011, 4.146, 6.486], [3.603, 2.062, 10.019], [1.316, 8.785, 7.983], [4.153, 4.334, 8.438], [8.407, 3.909, 12.814], [5.995, 3.208, 6.429], [0.04, 7.7, 5.974], [4.352, 5.691, 7.579], [-0.014, 7.247, 16.6], [9.516, 8.858, 14.112], [7.597, 3.036, 6.323], [9.241, 5.176, 6.084], [2.78, 10.341, 9.143], [2.12, 2.447, 10.663], [7.08, 7.322, 11.161], [9.753, 3.099, 7.795], [7.819, 8.547, 11.832], [5.626, 4.54, 5.564], [3.855, 8.33, 7.878], [4.02, 8.399, 6.248], [4.667, 7.1, 5.512], [5.421, 1.825, 5.825], [1.115, 1.322, 8.004], [9.979, 9.818, 11.748], [2.792, 3.655, 7.839], [5.012, 0.698, 8.174], [2.661, 8.774, 8.9], [3.067, 4.83, 5.444], [8.849, 2.129, 14.798], [8.626, 5.834, 9.14], [3.194, 2.381, 16.487], [5.416, 2.428, 18.082], [1.832, 1.386, 22.339], [3.434, 4.876, 16.749], [3.618, 8.908, 18.197], [0.494, 4.679, 16.661], [7.082, 7.784, 21.912], [1.83, 5.198, 20.816], [0.081, 7.785, 21.914], [0.082, 2.534, 21.914], [7.082, 6.311, 20.524], [6.999, 7.334, 16.633], [0.081, 9.036, 20.329], [0.379, 9.894, 16.383], [0.082, 1.062, 20.524], [5.332, 6.639, 22.338], [0.082, 3.785, 20.331], [5.292, 6.169, 16.867], [8.829, 9.078, 22.285], [0.717, 3.251, 13.892], [1.834, 4.983, 18.73], [8.763, 7.723, 18.418], [8.83, 1.386, 22.338], [8.754, 2.514, 17.944], [3.582, 7.784, 21.915], [7.08, 1.061, 20.524], [3.236, 7.169, 14.181], [5.331, 5.197, 20.816], [1.844, 7.748, 18.381], [1.852, 2.372, 18.624], [5.311, 4.965, 18.604], [7.777, 0.2, 13.214], [1.831, 6.637, 22.34], [8.947, -0.327, 18.66], [5.33, -0.052, 20.813], [8.831, 6.637, 22.339], [1.483, 8.442, 14.362], [0.598, 2.232, 16.36], [3.579, 3.784, 20.333], [-0.029, 8.817, 18.236], [7.081, 9.035, 20.328], [1.826, 6.238, 17.115], [3.579, 9.034, 20.33], [5.177, 7.631, 18.218], [1.829, 9.079, 22.288], [1.83, -0.051, 20.814], [0.082, 6.312, 20.525], [8.831, -0.051, 20.813], [5.331, 1.388, 22.338], [5.33, 3.829, 22.29], [3.479, -0.283, 16.727], [8.902, 4.955, 18.63], [7.081, 2.533, 21.914], [3.581, 1.062, 20.525], [8.886, 5.737, 15.061], [3.581, 6.31, 20.528], [7.079, 3.784, 20.331], [1.828, 3.828, 22.291], [7.056, 3.497, 18.295], [8.832, 5.198, 20.815], [7.019, 8.99, 18.092], [7.454, 6.08, 12.08], [7.08, -0.171, 16.674], [1.916, 0.914, 17.13], [3.658, 3.466, 18.241], [8.831, 3.827, 22.287], [1.707, -0.302, 18.716], [1.969, 3.646, 15.445], [5.332, 9.079, 22.287], [0.091, 3.424, 18.198], [8.65, 6.241, 17.054], [3.581, 2.533, 21.915], [1.262, 4.795, 12.774], [6.118, 3.382, 14.428], [5.29, 0.706, 17.17], [7.056, 4.729, 16.662], [7.378, 0.508, 14.982], [7.832, 2.041, 12.746], [5.308, 10.099, 18.733], [8.647, 0.815, 17.232], [3.523, 7.389, 16.236], [3.449, 3.682, 14.107], [-0.083, 6.775, 14.439], [1.752, 5.849, 14.77], [4.777, 6.861, 9.249], [7.952, 3.959, 14.809]]}, "run_times": ["melt and quench of 2 cells with the learned potential PET-MAD, 64 runs (158 atoms): 2,094 to 6,253 s each on 4 vCPUs (AMD EPYC, Intel Xeon).", "r²SCAN relaxation, 127 runs (158 atoms): 86 to 1,004 s each on 16 vCPUs (AMD EPYC, Intel Xeon).", "HSE06 single point, 4 runs (158 atoms): 359 to 595 s each on 16 vCPUs (AMD EPYC, Intel Xeon)."]}